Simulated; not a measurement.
{"formula": "HfTi2Te4", "space_group": "C2/m", "property": "magnetic ground state among collinear orders", "method": {"name": "r²SCAN+rVV10", "program": "dft", "known_error": "On metals with no moment on V to Ni or in an f shell in our tests, it told rightly whether a magnet has a net moment or is an antiferromagnet in 4 of 7, gave moments to 7 of 18 that have no magnetic order, and made weak magnets' moments several times too large. Its competing phases and elements may have used any of our builds. Put on one zero, their energies agreed within 0.13 meV per atom in nine of ten, but about one magnetic run in fifty ended in another state."}, "notes": ["The moments are spins alone, and a site's is that within a sphere whose radius is about 0.4 of its atom's shortest bond.", "A label such as Te1 counts that element's sites, in the structure's order.", "The values with spin–orbit coupling rest on a further run, with no atom moved and the spins started along c. All the others leave it out.", "The polarisation is averaged over about 0.1 eV.", "r²SCAN+rVV10 can give a metal moments that are too large, or that the real one lacks, and can choose the wrong order."], "caution": "Some of these results are doubtful; see the notes after them.", "structure": {"cell": {"a": 14.564, "b": 3.927, "c": 7.14, "beta": 119.22}, "sites": [["Hf", "2a", 0, 0, 0], ["Ti", "4i", 0.2459, 0, 0.1984], ["Te", "4i", 0.1119, 0, 0.7647], ["Te", "4i", 0.363, 0, 0.6891]], "relaxed_in": "r²SCAN+rVV10", "starting_structure": "a calculated one from the Alexandria database"}, "values": {"magnetic_order": "ferromagnetic", "kind_of_order_is_decided_in_this_method": false, "net_moment_μB_per_formula_unit": 1.78, "magnetisation_T": 0.12, "site_moments_μB": {"Hf": -0.1, "Ti": 0.81, "Te1": -0.03}, "spin_polarisation_at_fermi_level_percent": 34, "with_spin_orbit": {"sizes_of_spin_moments_μB": {"Ti": 0.8}, "net_spin_moment_μB_per_formula_unit": 1.74}, "without_it_on_the_same_k_points": {"sizes_of_spin_moments_μB": {"Ti": 0.79}, "net_spin_moment_μB_per_formula_unit": 1.72}, "list_of_orders": [{"order": "parallel spins", "energy_meV_per_magnetic_atom": 0}, {"order": "spins opposed in half of the Ti–Ti pairs at 3.50 Å, half at 4.68 Å, all at 6.29 Å and none at 6.50 Å", "energy_meV_per_magnetic_atom": 9.6}, {"order": "spins opposed in 1/4 of the Ti–Ti pairs at 3.50 Å, 1/4 at 4.68 Å, none at 6.29 Å and none at 6.50 Å", "energy_meV_per_magnetic_atom": 11.3}, {"order": "spins opposed in none of the Ti–Ti pairs at 3.50 Å, all at 4.68 Å, none at 6.29 Å and all at 6.50 Å", "energy_meV_per_magnetic_atom": 14.2}, {"order": "spins opposed in all of the Ti–Ti pairs at 3.50 Å, none at 4.68 Å, all at 6.29 Å and none at 6.50 Å", "energy_meV_per_magnetic_atom": 26}]}, "ground_state": {"method": "r²SCAN+rVV10", "program": "dft", "energy_above_hull_meV_per_atom": 27}, "notes_on_the_results": {"notes": ["By their coarse meshes of k-points, the list's energies can be several meV off.", "The magnetic order is undecided, since the lowest states are too close to rank with confidence. One of them has opposed spins and no net moment, and the values are for another.", "This is the lowest state found from 14 collinear starts. The list's distances and energies, per Ti, are from rougher runs with fewer k-points, on the structure relaxed from parallel spins. With the two compared states relaxed and with the full k-points, the best other state lies 1.8 meV per Ti higher. The list leaves out further states, from +18.2 up."]}}